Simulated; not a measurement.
{"formula": "Ta2Co3Ni3", "space_group": "Pmmm", "property": "plasma frequency and Fermi velocity", "method": {"name": "r²SCAN", "program": "The DFT code and BoltzTraP2 26.3.1", "known_error": "In our tests on 28 metals, its plasma frequencies missed the measured ones by 13% in the median and were mostly too high, most of all in the magnets Fe and FeSn, at 1.7 and 2.6 times the measured."}, "notes": ["BoltzTraP2 interpolated the bands from 2366 irreducible k-points. The sums over the Fermi surface are at 300 K, without spin–orbit coupling. The plasma frequency is Drude's, unscreened. All electrons are taken to have one mean free path λ, which isn't calculated. Correlations that make electrons heavier are left out.", "These are the figures of the magnetic order that is given, and can change much with that order.", "The remaining notes are on the crystal's structure and ground state.", "r²SCAN puts the magnetic metals Cr, Fe and Co too low in energy beside many of their compounds, so one that has been made can seem unstable, most of all where that element is among its competing phases."], "caution": "The crystal's structure or ground state is in some doubt; see the notes after the results.", "values": {"plasma_frequency_eV": 2.9, "rms_fermi_velocity_1e5_m_per_s": 2.64, "resistivity_times_mean_free_path_1e-16_ohm_m2": 21.3, "lowest_plasma_frequency_eV": 2.7, "highest_plasma_frequency_eV": 3.06, "resistivity_times_mean_free_path_along_best_axis_1e-16_ohm_m2": 17.3, "resistivity_times_mean_free_path_along_worst_axis_1e-16_ohm_m2": 25.6, "spin_polarisation_of_current_percent": -18}, "structure": {"cell": {"a": 3.624, "b": 3.688, "c": 7.086}, "sites": [["Ta", "2q", 0, 0, 0.2464], ["Co", "1b", 0.5, 0, 0], ["Co", "1d", 0.5, 0, 0.5], ["Co", "1e", 0, 0.5, 0], ["Ni", "1g", 0, 0.5, 0.5], ["Ni", "2t", 0.5, 0.5, 0.2497]], "relaxed_in": "r²SCAN", "starting_structure": "a calculated one from the Alexandria database"}, "ground_state": {"method": "r²SCAN", "program": "dft", "energy_above_hull_meV_per_atom": 35, "magnetic_order": "ferromagnetic"}, "notes_on_the_results": {"notes": ["The plasma frequency is 3.06 eV along b, 2.92 along a and 2.70 along c, with a root mean square of 2.90.", "The resistivity times λ is 17.3 × 10⁻¹⁶ Ω m² along b, 22.7 along a and 25.6 along c, with a harmonic mean of 21.3.", "The mean plasma frequency is 1.86 eV for the majority spin and 2.23 eV for the minority spin, which add in squares. In these sums the two spins have 0.02 and 0.53 states per eV and atom, with root-mean-square velocities of 9.18 and 2.07 × 10⁵ m/s. With one relaxation time, the current's spin polarisation is 18%, in favour of the minority spin.", "The remaining notes are on the crystal's structure and ground state.", "DFT often gives a metal weak moments that the real one lacks, so this one's may not be real."]}, "run_times": {"this_property": ["r²SCAN single point with band energies, 12 runs (8 atoms, 896 k-points, spin-polarised): from 19 s (bands at 320 k-points) to 35 s (bands at 453 k-points) on 16 vCPUs, summing to 5.0 min.", "BoltzTraP2, band interpolation and Boltzmann transport, 4 runs (8 atoms, 15 bands): from 6 s (150 irreducible k-points) to 53 s (2,366 irreducible k-points) on 4 vCPUs (AMD EPYC), summing to 84 s.", "Together these used 85 vCPU-minutes."]}}